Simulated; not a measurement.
{"formula": "La3BiO7", "space_group": "Cmcm", "property": "electronic permittivity and Born charges", "method": {"name": "HSE06 perturbation theory, with the ions held, on the structure from r²SCAN", "program": "dft", "known_error": "In our tests of HSE06 on 19 crystals without moments, the electronic permittivity was typically 2% from the measured one, and at worst 35% too low."}, "notes": ["The indices and the reflectance, at normal incidence, hold well below the gap and above the vibrations, and the polarisability is by Clausius and Mossotti's relation. A single permittivity is a mean over directions, and the single index and the reflectance follow from the mean electronic permittivity. The principal indices are listed lowest first, and the birefringence is their spread.", "Tensors have x along a and y in the plane of a and b, and a Born tensor is that of the atom at its site's listed position, with a row for each direction of the field. An element's sites are numbered in the structure's order.", "The structure's stability wasn't tested in HSE06.", "The values leave out spin–orbit coupling.", "The remaining notes are on the crystal's structure and ground state.", "The gap in r²SCAN is typically 20 to 30% too narrow, by our tests."], "values": {"electronic_permittivity": 4.22, "refractive_index": 2.06, "principal_refractive_indices": [2.053, 2.054, 2.059], "birefringence": 0.006, "reflectance_below_the_gap": 0.119, "electronic_polarisability_Å3_per_formula_unit": 21.8, "electronic_permittivity_tensor": [[4.22, 0, 0], [0, 4.24, 0], [0, 0, 4.21]], "born_charges_e": [{"site": "La1", "mean": 4.08, "tensor": [[3.98, 0, 0], [0, 3.66, 0.05], [0, -0.03, 4.6]]}, {"site": "La2", "mean": 4.16, "tensor": [[3.98, 0.05, 0], [0.36, 4.55, 0], [0, 0, 3.94]]}, {"site": "Bi", "mean": 4.95, "tensor": [[4.91, 0, 0], [0, 4.7, -0.35], [0, -1.02, 5.24]]}, {"site": "O1", "mean": -2.79, "tensor": [[-2.96, 0, 0], [0, -2.87, 0], [0, 0, -2.54]]}, {"site": "O2", "mean": -2.39, "tensor": [[-1.68, 0, 0], [0, -2.1, 0], [0, 0, -3.4]]}, {"site": "O3", "mean": -2.75, "tensor": [[-3.01, 0, 0], [0, -2.57, 0], [0, 0, -2.65]]}, {"site": "O4", "mean": -2.35, "tensor": [[-2.3, 0.54, -0.12], [0.51, -2.48, 0.16], [-0.22, 0.25, -2.28]]}]}, "structure": {"cell": {"a": 7.856, "b": 11.202, "c": 7.997}, "sites": [["La", "4a", 0, 0, 0], ["La", "8g", 0.2358, 0.2641, 0.25], ["Bi", "4b", 0, 0.5, 0], ["O", "4c", 0, 0.1348, 0.25], ["O", "4c", 0, 0.4314, 0.25], ["O", "4c", 0, 0.8719, 0.25], ["O", "16h", 0.198, 0.3763, 0.5275]], "relaxed_in": "r²SCAN", "starting_structure": "a calculated one from the Alexandria database"}, "ground_state": {"method": "r²SCAN", "program": "dft", "energy_above_hull_meV_per_atom": 0, "magnetic_order": "none"}, "run_times": {"this_property": ["HSE06 single point (22 atoms, 16 k-points): 2.0 min on 16 vCPUs (AMD EPYC).", "HSE06 DFPT permittivity and Born charges with their ground state (22 atoms, 16 k-points): 12 min on 16 vCPUs (AMD EPYC).", "Together these used 3.7 vCPU-hours."]}}